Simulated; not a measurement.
{"formula": "TiFeRhAl", "space_group": "F-43m", "property": "lattice thermal conductivity", "of": {"temperature_K": 600}, "method": {"name": "the phonons' Boltzmann equation with three-phonon, four-phonon and isotope scattering, and wave-like tunnelling between branches, on forces from r²SCAN", "program": "The DFT code, phono3py 4.13 and FourPhonon 1.3, with our own scripts for the force constants", "known_error": "In our test of r²SCAN near 300 K on 44 crystals that are bonded in three dimensions, it lay typically 13% above single crystals' measured values and 50% above polycrystals', and one in ten was off by a factor of 2."}, "notes": ["The conductivity is a mean over directions, for the perfect lattice as it is at 0 K, whether or not that survives to this temperature.", "The force constants were fitted to the forces in 84 randomly displaced supercells, with Born charges found by perturbation theory with r²SCAN.", "The strongest bonds set the cubic forces' share, which says little of a loosely held atom.", "The carriers' medians are weighted by the heat that each mode carries, and that of the free path needn't be the product of the other two. These medians follow whichever modes still carry the heat, so more scattering can raise them.", "Branches are counted from the lowest at each wavevector.", "The phonons' mesh has 3,375 wavevectors, and a listed mode's share of the heat is that of all its equivalent wavevectors together. The modes nearest Γ also stand for the longer waves that the mesh misses, so their shares, and those of the lowest frequencies, depend on the mesh.", "Tunnelling between branches is in the conductivity, and is left out of the shares of the heat and of the medians.", "The grains' walls are taken to scatter every phonon.", "The crystal is taken as perfectly ordered, and any mixing of its elements on one kind of site, as in a solid solution, would usually lower the conductivity, and greatly if their masses differ widely.", "Wavevectors q are in the reciprocal axes of the conventional cell.", "The remaining notes are on the crystal's structure and ground state.", "In an intermetallic compound, boride, carbide or silicide of a transition metal, the gap in r²SCAN can be too wide as well as too narrow."], "structure": {"cell": {"a": 5.924}, "sites": [["Ti", "4a", 0, 0, 0], ["Fe", "4c", 0.25, 0.25, 0.25], ["Rh", "4d", 0.75, 0.75, 0.75], ["Al", "4b", 0.5, 0.5, 0.5]], "relaxed_in": "r²SCAN", "starting_structure": "a calculated one from the Open Quantum Materials Database"}, "values": {"conductivity_W_per_m_K": 17, "isotopically_pure_conductivity_W_per_m_K": 18, "conductivity_in_100_nm_grains_W_per_m_K": 13, "frequency_below_which_heat_is_carried_in_100_nm_grains_cm-1": {"50%": 152, "90%": 279}, "percent_of_heat_by_the_lowest_three_branches_in_100_nm_grains": 70, "lattice_thermal_diffusivity_mm2_per_s": 5.6, "isochoric_heat_capacity_MJ_per_m3_K": 3.08, "heat_carriers": {"median_free_path_nm": 21, "median_speed_km_per_s": 3.4, "median_lifetime_ps": 7.6, "percent_of_heat_capacity_that_carries_half_the_heat": 3.8}, "frequency_below_which_heat_is_carried_cm-1": {"50%": 140, "90%": 266}, "percent_of_heat_by_frequency_cm-1": {"0 to 50": 11, "50 to 100": 21, "100 to 150": 26, "150 to 200": 19, "200 to 250": 10, "250 to 300": 9, "over 300": 4}, "percent_of_heat_by_branch": {"1": 24, "2": 24, "3": 29, "4": 3, "5": 4, "6": 2, "7 to 12": 14}, "modes_that_carry_the_most_heat": [{"branch": 3, "at": "q = (1/15, 1/15, 1/15)", "equivalent_wavevectors": 8, "frequency_cm-1": 47, "speed_km_per_s": 7.1, "lifetime_ps": 39, "percent_of_heat": 3.9}, {"branch": 3, "at": "q = (2/15, 0, 0)", "equivalent_wavevectors": 6, "frequency_cm-1": 54, "speed_km_per_s": 7.0, "lifetime_ps": 32, "percent_of_heat": 2.2}, {"branch": 3, "at": "q = (1/5, 1/15, 1/15)", "equivalent_wavevectors": 24, "frequency_cm-1": 88, "speed_km_per_s": 6.6, "lifetime_ps": 11, "percent_of_heat": 2.1}, {"branch": 2, "at": "q = (1/15, 1/15, 1/15)", "equivalent_wavevectors": 8, "frequency_cm-1": 27, "speed_km_per_s": 4.2, "lifetime_ps": 49, "percent_of_heat": 1.7}, {"branch": 1, "at": "q = (1/15, 1/15, 1/15)", "equivalent_wavevectors": 8, "frequency_cm-1": 27, "speed_km_per_s": 4.2, "lifetime_ps": 49, "percent_of_heat": 1.7}, {"branch": 3, "at": "q = (2/15, 2/15, 0)", "equivalent_wavevectors": 12, "frequency_cm-1": 76, "speed_km_per_s": 6.8, "lifetime_ps": 15, "percent_of_heat": 1.7}, {"branch": 3, "at": "q = (1/3, 1/5, 1/15)", "equivalent_wavevectors": 48, "frequency_cm-1": 146, "speed_km_per_s": 5.2, "lifetime_ps": 7.2, "percent_of_heat": 1.5}, {"branch": 1, "at": "q = (1/5, 1/15, 1/15)", "equivalent_wavevectors": 24, "frequency_cm-1": 51, "speed_km_per_s": 4.0, "lifetime_ps": 20, "percent_of_heat": 1.4}], "heat_capacity_weighted_anharmonic_linewidth_percent_of_frequency": 0.51, "cubic_forces_at_classical_thermal_displacements_percent_of_harmonic": 13, "four_phonon_percent_of_heat_carrying_phonons_scattering": 9, "tunnelling_percent_of_conductivity": 1}, "ground_state": {"method": "r²SCAN", "program": "dft", "energy_above_hull_meV_per_atom": 0, "magnetic_order": "none"}, "notes_on_the_results": {"notes": ["The conductivity would be 12% higher without four-phonon scattering, and 3% lower in the relaxation-time approximation.", "Our own correction for the longest sound waves, which phono3py's mesh samples poorly, gives 6% of the conductivity.", "By the fitted force constants, the lowest optical mode at Γ is 260 cm⁻¹, with 51% of its kinetic energy on Rh and 41% on Fe; and the lowest mode of the waves that double the cell, at L, is 155 cm⁻¹, moving the atoms mostly across the wavevector, with 78% of its kinetic energy on Rh and 17% on Ti. A mode can be low because its atoms are heavy, so these shares needn't show which atom is held most loosely.", "A separate calculation of its harmonic spectrum, by frozen waves, found no imaginary mode at its own wavevectors."]}, "run_times": {"this_property": ["Drawing of randomly displaced supercells: 1 s on 4 vCPUs (Intel Xeon).", "r²SCAN single point, 86 runs: from 11 s (16 atoms, 96 k-points) to 50 s (32 atoms, 120 k-points) on 16 vCPUs (AMD EPYC), summing to 29 min.", "r²SCAN single point, 2 runs (16 atoms, 90 k-points): 28 to 29 s each on 4 vCPUs (AMD EPYC).", "r²SCAN DFPT permittivity and Born charges with their ground state (4 atoms, 9×9×9 k-mesh, 14×14×14 k-mesh for the density and further k-points of its own for the field's response): 60 s on 4 vCPUs (AMD EPYC).", "phono3py and FourPhonon, phonon Boltzmann transport with three-phonon scattering and randomly sampled four-phonon processes, after a fit of force constants to given forces (4 atoms, 3,375 three-phonon q-points): 74 s on 16 vCPUs (Intel Xeon).", "Together these used 8.2 vCPU-hours."]}}